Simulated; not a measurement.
{"formula": "RbSbH2Cl8", "space_group": "P-1", "property": "electric field gradients and quadrupole couplings", "method": {"name": "r²SCAN+rVV10", "program": "dft", "known_error": "In our tests on 74 crystals, 83 quadrupole couplings of various elements lay typically 10% from the measured ones, and within 25% four times in five, though small ones can be far off."}, "notes": ["The gradients are for atoms at rest. Vzz is the tensor's principal value of largest size. A coupling is the size of eQVzz/h, for the isotope's tabulated quadrupole moment Q (Stone, IAEA, INDC(NDS)-0833, 2021). A site's number counts its element's sites in the structure's order.", "Spin–orbit coupling is left out, which can move the gradients at and beside Sb. In our tests it moved some heavy elements' by next to nothing, and Bi's in Bi₂Se₃ by over half.", "Our tests had no ²H.", "The remaining notes are on the crystal's structure and ground state.", "The gap of a halide in r²SCAN+rVV10 is typically 25 to 35% too narrow, by our tests."], "caution": "Some of these results are doubtful; see the notes after them.", "values": {"sites": {"Rb": {"Vzz_1e21_V_per_m2": -4.62, "asymmetry": 0.92, "isotope": "87Rb", "quadrupole_coupling_size_MHz": 14.9, "highest_NQR_line_MHz": 8.44}, "Sb": {"Vzz_1e21_V_per_m2": 2.24, "asymmetry": 0.72, "isotope": "121Sb", "quadrupole_coupling_size_MHz": 29.4, "highest_NQR_line_MHz": 8.15}, "H": {"Vzz_1e21_V_per_m2": 2.22, "asymmetry": 0.01, "isotope": "2H", "quadrupole_coupling_size_MHz": 0.153, "highest_NQR_line_MHz": 0.116}, "Cl1": {"Vzz_1e21_V_per_m2": 23.9, "asymmetry": 0.05, "Vzz_axis": "towards a neighbouring Sb", "isotope": "35Cl", "quadrupole_coupling_size_MHz": 47.2, "highest_NQR_line_MHz": 23.6}, "Cl2": {"Vzz_1e21_V_per_m2": 24.6, "asymmetry": 0.07, "Vzz_axis": "towards a neighbouring Sb", "isotope": "35Cl", "quadrupole_coupling_size_MHz": 48.6, "highest_NQR_line_MHz": 24.3}, "Cl3": {"Vzz_1e21_V_per_m2": 24.6, "asymmetry": 0.2, "Vzz_axis": "towards a neighbouring Sb", "isotope": "35Cl", "quadrupole_coupling_size_MHz": 48.6, "highest_NQR_line_MHz": 24.5}, "Cl4": {"Vzz_1e21_V_per_m2": 28.9, "asymmetry": 0.07, "Vzz_axis": "towards a neighbouring H", "isotope": "35Cl", "quadrupole_coupling_size_MHz": 57.2, "highest_NQR_line_MHz": 28.6}}}, "structure": {"cell": {"a": 6.144, "b": 6.212, "c": 8.971, "alpha": 76.86, "beta": 77.47, "gamma": 77.49}, "sites": [["Rb", "1a", 0, 0, 0], ["Sb", "1b", 0, 0, 0.5], ["H", "2i", 0.4727, 0.7058, 0.2685], ["Cl", "2i", 0.1711, 0.2101, 0.26], ["Cl", "2i", 0.0816, 0.2495, 0.6389], ["Cl", "2i", 0.3557, 0.7621, 0.5244], ["Cl", "2i", 0.5316, 0.6918, 0.1221]], "relaxed_in": "r²SCAN+rVV10", "starting_structure": "a calculated one from the Alexandria database"}, "ground_state": {"method": "r²SCAN+rVV10", "program": "dft", "energy_above_hull_meV_per_atom": 32, "magnetic_order": "none"}, "notes_on_the_results": {"notes": ["By Löwdin's projections, Cl2's p orbital along the axis of Vzz holds 1.52 electrons, and the two across it 1.95 each on average; Cl3's p orbital along the axis of Vzz holds 1.51 electrons, and the two across it 1.93 each on average; Cl4's p orbital along the axis of Vzz holds 1.41 electrons, and the two across it 1.98 each on average. These counts move charge from anions to cations, so they compare only between sites with like neighbours, and to about 0.03 electron. In our tests such counts followed large changes of a gradient, but not always those of about 10%.", "Where the asymmetry is near 1, Vzz's sign and axis say little.", "The remaining notes are on the crystal's structure and ground state.", "The crystal's relaxation moved far from the starting structure."]}, "run_times": {"this_property": ["r²SCAN+rVV10 single point with electric field gradients (12 atoms, 144 k-points): 6 s on 16 vCPUs (AMD EPYC).", "r²SCAN+rVV10 single point (12 atoms, 144 k-points): 15 s on 16 vCPUs (Intel Xeon).", "Together these used 5.6 vCPU-minutes."]}}